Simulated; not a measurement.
{"formula": "La2RuPt3P4", "space_group": "P-4m2", "property": "magnetic moments under pressure", "method": {"name": "r²SCAN, from cells of slightly less and more volume with the shape and atoms relaxed, at 0 K", "program": "dft", "known_error": "In our tests of r²SCAN on three strongly magnetic metals, the net moment's fall with pressure was within 12% of the measured one in two of them, but three times too small in YFe₂, and in 29 crystals whose d ln m/d ln V was 1 or more, another meta-GGA found no magnetic order in half, and typically differed by a factor of two in the rest."}, "notes": ["The values leave out spin–orbit coupling.", "The remaining notes are on the crystal's structure and ground state.", "The magnetic orders were compared without spin–orbit coupling, which is strong on Ru, and can change which is lowest.", "r²SCAN can give a metal moments that are too large, or that the real one lacks, and can choose the wrong order."], "structure": {"cell": {"a": 4.263, "c": 9.719}, "sites": [["La", "2g", 0, 0.5, 0.2539], ["Ru", "1a", 0, 0, 0], ["Pt", "1b", 0.5, 0.5, 0], ["Pt", "2g", 0, 0.5, 0.6148], ["P", "1c", 0.5, 0.5, 0.5], ["P", "1d", 0, 0, 0.5], ["P", "2g", 0, 0.5, 0.8679]], "relaxed_in": "r²SCAN", "starting_structure": "a calculated one from the Alexandria database"}, "values": {"log_moment_slope_with_log_volume": 4.77, "hydrostatic_bulk_modulus_GPa": 153}, "ground_state": {"method": "r²SCAN", "program": "dft", "energy_above_hull_meV_per_atom": 108, "magnetic_order": "antiferromagnetic"}, "notes_on_the_results": {"notes": ["With 2% less and more volume (steps of 0.02 in ln V), and the shape and atoms relaxed, in the same magnetic order, the pressure changes by +3.23 and −2.91 GPa, which is a bulk modulus of 153 GPa. Each 1% of volume changes a by 0.36% and c by 0.28%.", "The integral of the spin density's size, which is 0.08 μB per atom, changes by −9.33% when squeezed and by +9.75% when stretched, so d ln m/d ln V is 4.77."]}, "run_times": {"this_property": ["r²SCAN relaxation in a fixed cell, 5 runs (20 atoms, 256 k-points, spin-polarised): from 1.9 min to 2.8 min (both of those: 3 steps) on 16 vCPUs (Intel Xeon), summing to 11 min."]}}